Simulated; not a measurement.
{"material": "amorphous SiO₂/largely crystalline HfO₂ with an oxide layer of 50% Ce and 50% Te", "family": "dipole layers between amorphous silica and largely crystalline hafnia", "design": {"dopant": "Ce", "codopant": "Te", "share": 50}, "added_cations_1e14_per_cm2": {"Ce": 3.63, "Te": 3.63}, "method": "Learned potentials made this structure. NEP89 quenched the two films, and PET-MAD relaxed them, and then, with every mass set to 25 u, melted the middle of the stack at 5000 K, held it at 3200 K for 4.5 ps, cooled it to 1400 K in 9 ps and then to 100 K, and relaxed it. r²SCAN at 500 eV (PAW, Γ point, dipole correction) then relaxed it for up to 12 steps, towards 0.12 eV/Å. Atoms tagged 0 stayed where the potentials put them, and those tagged 2 moved as one body. The undoped stacks' and crystalline oxides' values were calculated beforehand in the DFT code, with the same PAW files. A threshold shift is the vacuum step of a blank, which is the same stack with a layer of HfO₂, less this stack's.", "check_against_measurements": "This method missed its check: for six elements, differences between mean shifts were 0.32 V off, where 0.25 was allowed and predicting no change gives 0.44. That supports a large change's direction, and not its size. The other quantities are unchecked. No measured shift was compared for Ce. No measured shift was compared for Te.", "limits": "There is no silicon channel, gate metal or fixed charge, and the layer was put at the interface by hand. The potentials have no explicit long-range electrostatics. PET-MAD's energies favour large dipoles more than r²SCAN's do, so it probably exaggerates differences between layers. The slab's free faces can set its gap. The melt's height is fixed by an assumed volume for each oxide, which the added thickness mostly repeats.", "note": "This is one small glass. Its step scatters from glass to glass by 0.6 to 1.2 V, depending on the layer, so only the mean of many is a prediction. A state's shares are as the DFT code divides it among the atoms, and another division would give other shares.", "zero_of_the_shifts": "The blank only adds HfO₂ to HfO₂, which should shift nothing, yet its vacuum step lies 0.26 ± 0.05 V from that of the stack with no layer, for an unknown cause. So the zero of these shifts is unsure by about that much, and those from the blank were mostly more negative than the measured ones.", "threshold_shift_of_all_cells_V": {"mean": -0.607, "standard_error": 0.07, "cells": 121, "mean_from_the_stack_with_no_layer": -0.352}, "left_out_of_the_mean_because": "the gap was under 0.2 eV", "r2SCAN": {"vacuum_step_hafnia_less_silica_eV": -1.486, "slab_gap_eV": 0.034, "highest_filled_state_shares": {"O": 0.95, "Si": 0.05, "Hf": 0.0, "Te": 0.0, "Ce": 0.0}, "lowest_empty_state_shares": {"O": 0.03, "Si": 0.0, "Hf": 0.0, "Te": 0.0, "Ce": 0.97}, "threshold_shift_V": -0.034, "largest_force_left_eV_per_angstrom": 0.093, "dopants": {"Ce": {"effective_coordination_number": 4.45, "oxygen_bond_angstrom": 2.207, "share_of_its_oxygens_on_Si": 0.6, "share_of_its_oxygens_on_Hf": 0.3}, "Te": {"effective_coordination_number": 3.27, "oxygen_bond_angstrom": 1.934, "share_of_its_oxygens_on_Si": 0.2, "share_of_its_oxygens_on_Hf": 0.67}}, "Si_O_Si_bridges": 40, "oxygens_on_one_Si": 16, "O_O_bonds": 0}, "structure_from_the_learned_potentials": {"cell_angstrom": [10.5, 10.5, 30.0], "elements": "O Si O Si O O O Si O O Si Si O O Si Si O Si O Si O O O O O O Si O O Si Si O Si O O O O O O O O O Si O Si Si Si Si O O O O O O O O Si Si O O O O Si Si O O Si O O O O Si O O Hf O Hf O O O O O O O Hf Hf O Hf O O O O O O O O O O O Hf O Hf O O O Hf Hf O Hf O Hf O O O O Hf O O O O O Hf Hf Hf O Hf O Hf O O O O O Hf Hf O Hf Hf Hf O Hf O Hf O O O O O O O Te Te Te O O Ce O Te Ce O O Ce O O O O Ce O", "tags": "100110101110011100010110001110011100100000011001011110001000101100111110121121111111111222122111222222212111222122212121222111112221211222211122111111111111111111111111", "positions_angstrom": [[8.511, 2.076, 10.726], [8.084, 5.656, 6.681], [2.458, 1.23, 7.878], [2.205, 9.701, 18.938], [4.239, 6.184, 10.006], [4.621, 7.228, 5.586], [2.19, 2.934, 10.017], [8.967, 0.831, 7.266], [2.724, 5.291, 12.03], [6.598, 9.145, 11.246], [3.577, 0.52, 13.724], [7.81, 8.662, 6.883], [7.625, 8.585, 8.516], [8.043, 7.127, 10.444], [3.427, 6.567, 11.356], [7.69, 8.677, 10.128], [8.011, 5.58, 8.31], [2.859, 3.557, 5.848], [8.404, 7.239, 6.354], [5.611, 6.201, 13.441], [5.014, 1.647, 7.324], [2.902, 6.923, 15.691], [0.578, 8.431, 15.7], [6.356, 9.006, 6.251], [0.539, 3.223, 8.046], [4.599, 8.04, 8.05], [6.94, 2.35, 10.927], [8.935, 4.929, 10.719], [7.123, 6.032, 12.769], [5.016, 5.669, 6.0], [3.93, 6.607, 8.476], [9.093, 9.413, 10.479], [1.294, 7.403, 9.338], [2.097, 7.39, 10.8], [9.648, 1.973, 6.317], [4.716, 5.544, 7.578], [0.514, 0.4, 11.019], [10.43, 6.488, 9.034], [6.643, 5.344, 5.916], [5.637, 10.237, 8.839], [2.336, 6.854, 8.234], [2.965, 3.714, 7.46], [6.07, 1.26, 8.471], [6.701, 3.791, 11.647], [6.352, 10.219, 12.446], [10.417, 3.417, 6.527], [4.815, 8.59, 6.52], [0.667, 10.488, 12.64], [9.85, 0.458, 8.56], [0.478, 8.951, 13.011], [9.95, 0.901, 13.36], [2.966, 8.803, 13.982], [4.579, 7.028, 12.428], [3.967, 4.629, 5.253], [7.546, 1.38, 7.824], [0.984, 8.976, 9.125], [8.537, 0.671, 14.286], [3.644, 0.997, 6.735], [3.87, 9.921, 6.305], [9.304, 4.615, 6.296], [6.28, 1.219, 11.865], [1.226, 3.705, 5.545], [8.897, 6.091, 9.555], [7.924, 4.791, 12.094], [8.76, 9.914, 6.478], [3.258, 1.998, 5.489], [10.383, 10.034, 9.747], [4.911, 10.087, 13.255], [6.01, 2.435, 9.614], [5.821, 7.006, 14.856], [2.993, 6.442, 18.606], [2.073, 2.758, 8.412], [3.493, 9.785, 17.886], [3.175, 8.993, 22.925], [8.289, 3.785, 19.137], [6.772, 2.578, 18.945], [1.422, 7.879, 23.21], [1.108, 7.6, 21.08], [0.983, 8.706, 18.551], [6.284, 10.298, 19.675], [0.675, 5.714, 16.662], [7.308, 4.652, 15.562], [4.649, 5.212, 20.638], [1.395, 3.108, 12.649], [4.983, 8.974, 19.15], [3.08, 6.796, 20.522], [9.606, 10.341, 20.544], [10.173, 10.466, 24.313], [8.422, 4.063, 24.739], [4.921, 4.063, 24.747], [3.329, 0.455, 15.318], [8.424, 1.257, 24.688], [1.425, 9.317, 24.737], [5.15, 7.701, 20.797], [4.838, 5.012, 16.638], [3.042, 3.464, 18.488], [10.172, 8.993, 22.924], [8.421, 9.315, 24.739], [4.922, 6.506, 24.69], [3.174, 5.213, 24.315], [10.17, 1.216, 22.728], [3.175, 10.462, 24.316], [1.42, 6.507, 24.682], [9.487, 1.401, 18.365], [1.419, 1.259, 24.686], [10.484, 1.596, 20.282], [10.376, 5.445, 20.786], [10.25, 3.681, 19.786], [6.673, 10.464, 24.315], [3.175, 3.743, 22.924], [8.421, 2.628, 23.213], [4.868, 2.462, 21.07], [6.669, 3.744, 22.926], [3.174, 1.216, 22.733], [4.923, 9.314, 24.742], [3.243, 3.585, 20.467], [6.667, 6.467, 22.733], [5.609, 7.74, 17.746], [6.67, 8.995, 22.923], [1.616, 2.532, 21.143], [10.172, 6.465, 22.729], [8.421, 7.878, 23.213], [6.671, 5.212, 24.317], [9.892, 8.51, 20.197], [8.413, 2.309, 20.981], [6.421, 6.132, 16.792], [4.991, 4.696, 13.642], [10.367, 7.464, 17.301], [1.425, 4.065, 24.739], [3.174, 6.466, 22.732], [4.926, 1.257, 24.692], [7.611, 10.092, 13.476], [8.424, 6.504, 24.683], [2.833, 5.372, 16.929], [6.58, 6.113, 20.631], [10.174, 3.741, 22.924], [4.923, 7.876, 23.214], [1.424, 2.627, 23.212], [10.174, 5.213, 24.312], [8.66, 6.571, 16.446], [6.574, 1.519, 20.572], [8.266, 7.682, 21.032], [4.922, 2.626, 23.216], [6.671, 1.218, 22.732], [9.118, 3.878, 17.298], [2.542, 3.527, 15.902], [4.183, 2.052, 13.504], [3.118, 8.929, 20.089], [6.036, 9.919, 16.16], [8.956, 8.967, 18.11], [9.311, 4.846, 15.748], [2.993, 2.056, 16.991], [1.524, 7.67, 14.253], [7.019, 5.495, 18.702], [1.591, 0.613, 19.354], [3.387, 3.343, 11.93], [9.034, 4.037, 12.973], [8.284, 0.195, 17.515], [10.336, 2.926, 11.42], [4.854, 2.174, 16.744], [2.198, 0.54, 12.853], [4.528, 8.899, 15.724], [7.617, 1.963, 14.587], [9.091, 0.088, 15.747], [10.019, 6.56, 19.178], [1.896, 5.121, 20.771], [5.758, 3.114, 15.045], [8.274, 4.992, 20.865]]}, "structure_after_r2SCAN": {"cell_angstrom": [10.5, 10.5, 30.0], "elements": "O Si O Si O O O Si O O Si Si O O Si Si O Si O Si O O O O O O Si O O Si Si O Si O O O O O O O O O Si O Si Si Si Si O O O O O O O O Si Si O O O O Si Si O O Si O O O O Si O O Hf O Hf O O O O O O O Hf Hf O Hf O O O O O O O O O O O Hf O Hf O O O Hf Hf O Hf O Hf O O O O Hf O O O O O Hf Hf Hf O Hf O Hf O O O O O Hf Hf O Hf Hf Hf O Hf O Hf O O O O O O O Te Te Te O O Ce O Te Ce O O Ce O O O O Ce O", "tags": "100110101110011100010110001110011100100000011001011110001000101100111110121121111111111222122111222222212111222122212121222111112221211222211122111111111111111111111111", "positions_angstrom": [[8.622, 1.939, 10.695], [8.084, 5.656, 6.681], [2.458, 1.23, 7.878], [2.279, 9.124, 18.756], [4.245, 6.117, 9.978], [4.621, 7.228, 5.586], [2.173, 2.901, 10.013], [8.967, 0.831, 7.266], [2.703, 5.145, 11.936], [6.575, 8.976, 11.168], [3.635, 0.225, 13.626], [7.81, 8.662, 6.883], [7.625, 8.585, 8.516], [8.137, 7.072, 10.455], [3.418, 6.447, 11.323], [7.736, 8.595, 10.111], [8.011, 5.58, 8.31], [2.859, 3.557, 5.848], [8.404, 7.239, 6.354], [5.638, 5.932, 13.324], [5.014, 1.647, 7.324], [2.996, 6.48, 15.416], [0.671, 7.988, 15.568], [6.356, 9.006, 6.251], [0.539, 3.223, 8.046], [4.599, 8.04, 8.05], [7.052, 2.167, 10.942], [8.962, 4.806, 10.633], [7.15, 5.856, 12.653], [5.016, 5.669, 6.0], [3.93, 6.607, 8.476], [9.09, 9.402, 10.48], [1.296, 7.398, 9.339], [2.112, 7.326, 10.793], [9.648, 1.973, 6.317], [4.716, 5.544, 7.578], [0.551, 0.332, 11.0], [10.43, 6.488, 9.034], [6.643, 5.344, 5.916], [5.637, 10.237, 8.839], [2.336, 6.854, 8.234], [2.965, 3.714, 7.46], [6.07, 1.26, 8.471], [6.846, 3.559, 11.742], [6.426, 10.002, 12.401], [10.417, 3.417, 6.527], [4.815, 8.59, 6.52], [0.721, 10.291, 12.587], [9.85, 0.458, 8.56], [0.518, 8.738, 12.897], [10.034, 0.655, 13.371], [2.99, 8.538, 13.868], [4.597, 6.832, 12.4], [3.967, 4.629, 5.253], [7.546, 1.38, 7.824], [0.984, 8.976, 9.125], [8.636, 0.334, 14.242], [3.644, 0.997, 6.735], [3.87, 9.921, 6.305], [9.304, 4.615, 6.296], [6.419, 1.027, 11.883], [1.226, 3.705, 5.545], [8.931, 6.031, 9.542], [8.02, 4.644, 12.037], [8.76, 9.914, 6.478], [3.258, 1.998, 5.489], [10.373, 10.017, 9.734], [4.988, 9.834, 13.186], [6.06, 2.366, 9.682], [5.893, 6.647, 14.767], [3.13, 5.93, 18.355], [2.073, 2.758, 8.412], [3.573, 9.221, 17.713], [3.233, 8.306, 22.698], [8.36, 3.154, 18.889], [6.827, 1.966, 18.734], [1.48, 7.192, 22.983], [1.179, 6.96, 20.865], [1.064, 8.115, 18.39], [6.355, 9.681, 19.525], [0.824, 5.188, 16.46], [7.417, 4.257, 15.262], [4.713, 4.595, 20.412], [1.471, 2.877, 12.619], [5.042, 8.389, 18.998], [3.143, 6.187, 20.295], [9.644, 9.727, 20.304], [10.231, 9.779, 24.086], [8.48, 3.376, 24.512], [4.978, 3.376, 24.519], [3.393, 0.114, 15.215], [8.482, 0.571, 24.461], [1.483, 8.63, 24.51], [5.205, 7.076, 20.594], [5.007, 4.533, 16.356], [3.167, 2.967, 18.283], [10.23, 8.306, 22.697], [8.479, 8.628, 24.512], [4.98, 5.819, 24.462], [3.232, 4.526, 24.088], [10.228, 0.529, 22.501], [3.233, 9.776, 24.089], [1.478, 5.82, 24.455], [9.501, 0.866, 18.195], [1.476, 0.572, 24.458], [10.536, 0.983, 20.071], [10.44, 4.819, 20.546], [10.312, 3.068, 19.546], [6.731, 9.777, 24.088], [3.233, 3.056, 22.697], [8.479, 1.941, 22.986], [4.918, 1.817, 20.849], [6.727, 3.057, 22.698], [3.232, 0.53, 22.506], [4.981, 8.627, 24.515], [3.311, 2.976, 20.262], [6.725, 5.78, 22.506], [5.715, 7.227, 17.575], [6.728, 8.308, 22.696], [1.673, 1.915, 20.922], [10.23, 5.779, 22.502], [8.479, 7.192, 22.986], [6.729, 4.525, 24.09], [9.963, 7.897, 20.011], [8.479, 1.682, 20.782], [6.576, 5.699, 16.612], [4.994, 4.427, 13.448], [10.486, 6.902, 17.114], [1.483, 3.378, 24.512], [3.232, 5.78, 22.504], [4.984, 0.57, 24.464], [7.699, 9.799, 13.39], [8.482, 5.818, 24.456], [2.959, 4.924, 16.648], [6.648, 5.474, 20.399], [10.232, 3.054, 22.697], [4.98, 7.189, 22.987], [1.482, 1.941, 22.984], [10.232, 4.526, 24.085], [8.79, 6.039, 16.23], [6.639, 0.916, 20.367], [8.336, 7.034, 20.811], [4.98, 1.939, 22.989], [6.729, 0.531, 22.504], [9.138, 3.311, 17.032], [2.721, 3.055, 15.676], [4.247, 1.762, 13.42], [3.167, 8.347, 19.916], [6.162, 9.43, 16.025], [9.036, 8.379, 17.909], [9.403, 4.309, 15.52], [3.101, 1.586, 16.796], [1.57, 7.373, 14.046], [7.102, 4.897, 18.455], [1.647, 0.033, 19.134], [3.475, 3.209, 11.953], [9.213, 3.974, 12.883], [8.324, -0.396, 17.38], [10.464, 2.837, 11.322], [4.968, 1.714, 16.571], [2.263, 0.294, 12.771], [4.583, 8.488, 15.569], [7.753, 1.638, 14.579], [9.163, -0.361, 15.65], [10.088, 5.961, 18.956], [1.961, 4.513, 20.502], [5.829, 2.758, 14.919], [8.325, 4.352, 20.619]]}, "run_times": ["melt and quench of 2 cells with the learned potential PET-MAD, 64 runs (168 atoms): 3,313 to 7,117 s each on 4 vCPUs (AMD EPYC).", "r²SCAN relaxation, 127 runs (168 atoms): 425 to 18,325 s each on 16 vCPUs (AMD EPYC, Intel Xeon).", "HSE06 single point, 4 runs (168 atoms): 764 to 3,109 s each on 16 vCPUs (AMD EPYC, Intel Xeon)."]}